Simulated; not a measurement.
{"formula": "RbGa3S5", "space_group": "P2_1/c", "property": "electric field gradients and quadrupole couplings", "method": {"name": "r²SCAN+rVV10", "program": "dft", "known_error": "In our tests on 74 crystals, 83 quadrupole couplings of various elements lay typically 10% from the measured ones, and within 25% four times in five, though small ones can be far off."}, "notes": ["The gradients are for atoms at rest. Vzz is the tensor's principal value of largest size. A coupling is the size of eQVzz/h, for the isotope's tabulated quadrupole moment Q (Stone, IAEA, INDC(NDS)-0833, 2021). A site's number counts its element's sites in the structure's order.", "The remaining notes are on the crystal's structure and ground state.", "The gap in r²SCAN+rVV10 is typically 20 to 30% too narrow, by our tests."], "caution": "Some of these results are doubtful; see the notes after them.", "structure": {"cell": {"a": 7.129, "b": 12.661, "c": 10.056, "beta": 101.97}, "sites": [["Rb", "4e", 0.1598, 0.1093, 0.4071], ["Ga", "4e", 0.2043, 0.0833, 0.8994], ["Ga", "4e", 0.2854, 0.666, 0.6243], ["Ga", "4e", 0.442, 0.6011, 0.2994], ["S", "4e", 0.057, 0.6405, 0.7461], ["S", "4e", 0.1868, 0.5999, 0.4079], ["S", "4e", 0.2814, 0.17, 0.0949], ["S", "4e", 0.3461, 0.6624, 0.0876], ["S", "4e", 0.4372, 0.0821, 0.7636]], "relaxed_in": "r²SCAN+rVV10", "starting_structure": "a calculated one from the Materials Project"}, "values": {"sites": {"Rb": {"Vzz_1e21_V_per_m2": -2.6, "asymmetry": 0.75, "isotope": "87Rb", "quadrupole_coupling_size_MHz": 8.38, "highest_NQR_line_MHz": 4.56}, "Ga1": {"Vzz_1e21_V_per_m2": 6.13, "asymmetry": 0.98, "isotope": "69Ga", "quadrupole_coupling_size_MHz": 25.3, "highest_NQR_line_MHz": 14.6}, "Ga2": {"Vzz_1e21_V_per_m2": -4.36, "asymmetry": 0.81, "Vzz_axis": "at 32° to its shortest bond (to S)", "isotope": "69Ga", "quadrupole_coupling_size_MHz": 18.0, "highest_NQR_line_MHz": 9.95}, "Ga3": {"Vzz_1e21_V_per_m2": 6.08, "asymmetry": 0.8, "Vzz_axis": "at 85° to its shortest bond (to S)", "isotope": "69Ga", "quadrupole_coupling_size_MHz": 25.2, "highest_NQR_line_MHz": 13.8}, "S1": {"Vzz_1e21_V_per_m2": -11.7, "asymmetry": 0.72, "isotope": "33S", "quadrupole_coupling_size_MHz": 19.7, "highest_NQR_line_MHz": 10.7}, "S2": {"Vzz_1e21_V_per_m2": -7.24, "asymmetry": 0.31, "isotope": "33S", "quadrupole_coupling_size_MHz": 12.2, "highest_NQR_line_MHz": 6.17}, "S3": {"Vzz_1e21_V_per_m2": -12.2, "asymmetry": 0.57, "isotope": "33S", "quadrupole_coupling_size_MHz": 20.5, "highest_NQR_line_MHz": 10.8}, "S4": {"Vzz_1e21_V_per_m2": -11.6, "asymmetry": 0.5, "isotope": "33S", "quadrupole_coupling_size_MHz": 19.5, "highest_NQR_line_MHz": 10.2}, "S5": {"Vzz_1e21_V_per_m2": -6.89, "asymmetry": 0.47, "isotope": "33S", "quadrupole_coupling_size_MHz": 11.6, "highest_NQR_line_MHz": 5.99}}}, "ground_state": {"method": "r²SCAN+rVV10", "program": "dft", "energy_above_hull_meV_per_atom": 0, "magnetic_order": "none"}, "notes_on_the_results": {"notes": ["By Löwdin's projections, Ga1's p orbital along the axis of Vzz holds 0.54 electrons, and the two across it 0.58 each on average; Ga2's p orbital along the axis of Vzz holds 0.58 electrons, and the two across it 0.55 each on average; Ga3's p orbital along the axis of Vzz holds 0.54 electrons, and the two across it 0.58 each on average. These counts move charge from anions to cations, so they compare only between sites with like neighbours, and to about 0.03 electron. In our tests an imbalance of under 0.2 electron followed the gradient poorly.", "Where the asymmetry is near 1, Vzz's sign and axis say little."]}, "run_times": {"this_property": ["r²SCAN+rVV10 single point with electric field gradients (36 atoms, 48 k-points): 28 s on 16 vCPUs (AMD EPYC).", "r²SCAN+rVV10 single point (36 atoms, 48 k-points): 68 s on 16 vCPUs (AMD EPYC).", "Together these used 26 vCPU-minutes."]}}